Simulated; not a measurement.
{"material": "amorphous Sb₃₄Se₃₇S₂₉", "nominal_atomic_percent": {"S": 29.0, "Sb": 34.0, "Se": 37.0}, "how_its_cells_were_made": "A learned potential (a NEP) cooled 6 melts of about 100 atoms (starting temperature 1200 K) at 0.7 to 2.1 K/ps, under 0.3 GPa, and another, PET-MAD, annealed them. VASP, in r²SCAN+rVV10 without spin, then relaxed each glass's atoms and volume at 0 K. The melts were cooled under a load, which was chosen to bring six trial glasses near their measured densities. So fast a quench leaves more disorder than a real glass has, and the composition may really crystallise or unmix.", "cell": "Number 1 of 6. One cell's values scatter about the glass's.", "atoms_in_the_cell": {"S": 29, "Sb": 34, "Se": 37}, "structure": {"method": "A learned potential's quench, last relaxed in r²SCAN+rVV10 by our DFT code.", "cubic_cell_side_angstrom": 14.229, "positions_angstrom": {"S": [[12.47, 14.15, 12.17], [12.71, 2.84, 10.54], [5.61, 4.88, 13.26], [11.2, 6.72, 4.8], [13.85, 11.31, 13.17], [5.73, 7.25, 2.23], [7.74, 5.39, 10.6], [6.38, 9.74, 7.83], [4.83, 1.01, 8.51], [2.86, 5.75, 3.75], [7.74, 0.37, 3.13], [10.98, 10.11, 4.83], [4.49, 9.23, 13.63], [0.5, 1.35, 8.16], [12.76, 1.92, 1.06], [14.03, 6.13, 2.94], [6.68, 11.85, 12.54], [12.12, 13.42, 10.3], [4.71, 13.81, 4.2], [9.58, 6.68, 7.77], [9.83, 7.17, 1.84], [3.7, 11.19, 6.85], [2.62, 11.75, 2.78], [8.54, 3.65, 4.02], [2.95, 2.63, 14.1], [0.99, 13.84, 0.35], [7.21, 3.99, 7.41], [2.53, 3.26, 10.75], [2.47, 6.59, 14.09]], "Sb": [[9.55, 3.22, 7.51], [10.95, 9.21, 12.73], [8.38, 10.03, 2.51], [6.45, 6.88, 12.09], [2.91, 0.02, 2.26], [2.26, 10.14, 8.58], [1.6, 4.37, 1.0], [0.34, 2.1, 5.75], [12.47, 11.02, 6.56], [4.99, 2.99, 9.92], [9.55, 13.37, 5.29], [12.31, 4.67, 3.81], [1.73, 12.26, 5.87], [5.27, 5.56, 3.97], [7.15, 12.88, 0.54], [12.11, 1.2, 8.79], [2.01, 6.16, 6.04], [8.88, 12.08, 11.45], [8.67, 9.71, 6.74], [13.14, 7.29, 7.5], [7.22, 6.29, 8.36], [5.42, 9.07, 5.68], [1.15, 1.52, 12.83], [1.11, 3.91, 8.9], [12.79, 6.56, 14.2], [5.45, 13.69, 10.36], [12.61, 8.34, 3.68], [2.52, 12.35, 13.26], [3.51, 8.16, 1.41], [2.87, 8.39, 11.96], [9.48, 2.04, 2.4], [6.72, 1.99, 4.7], [7.12, 4.7, 0.91], [10.48, 3.18, 11.6]], "Se": [[6.05, 10.96, 1.87], [7.7, 12.79, 9.27], [4.34, 6.78, 10.57], [8.18, 2.42, 0.13], [9.31, 1.78, 9.72], [13.21, 4.2, 6.36], [9.64, 11.75, 1.12], [4.49, 13.85, 0.2], [10.49, 12.49, 7.6], [9.19, 9.57, 10.85], [0.18, 8.79, 5.66], [13.32, 10.07, 11.45], [2.32, 13.98, 11.28], [10.75, 5.29, 1.08], [13.98, 4.46, 13.35], [5.23, 3.51, 2.31], [12.26, 0.86, 5.26], [2.9, 3.84, 7.0], [0.8, 12.32, 8.34], [6.01, 1.53, 11.82], [10.73, 5.21, 8.97], [0.56, 10.95, 2.46], [0.52, 9.78, 0.44], [12.03, 9.39, 8.54], [11.93, 14.05, 1.72], [0.92, 6.86, 9.07], [8.0, 0.68, 6.68], [8.67, 8.05, 0.15], [11.48, 6.8, 11.95], [10.61, 0.86, 12.98], [3.74, 10.65, 10.59], [4.03, 7.38, 7.12], [7.72, 7.7, 5.32], [7.72, 11.49, 4.98], [3.12, 0.27, 5.58], [0.05, 2.47, 2.54], [13.1, 13.55, 3.63]]}}, "density": {"method": "The volume that VASP's r²SCAN+rVV10 gave after the learned potential's quench.", "known_error": "It was about 4% under the measured density in 32 chalcogenide glasses and films.", "g_per_cm3": 4.61}, "thermal_conductivity": {"method": "Calculated by the harmonic theory of Allen and Feldman, in r²SCAN+rVV10 without spin, by our plane-wave PAW DFT code. That relaxed the cell's atoms again at its volume, to 0.003 eV/Å, and found its force constants by perturbation theory, at 300 eV and Γ. They were interpolated to 4×4×4 wavevectors. The long-ranged forces of the Born charges are left out in this cell, where the filled and empty levels at that k-point, which may be a defect's, lie within 0.5 eV, and the levels there are smeared by 0.05 eV. A mode's diffusivity sums its couplings to the others by the heat flux, and we gave that sum's delta function a Gaussian's standard deviation of 0.39 meV, which is four spacings of the lower half of the modes. The modes have Bose–Einstein statistics, and the structure is frozen at every temperature. Anharmonicity, the long free paths of sound waves, any electrons' heat and a film's interfaces are left out.", "known_error": "It usually reads low, and it failed its check on changes. For about 35 chalcogenide glasses and films at room temperature, it gave a median of about 0.75 of the measured value, and 0.6 to 1.15 for eight in ten. Most bulk selenides read about 0.7, as did Ge₂Sb₂Te₅, the best-measured film, while one laboratory's films and two Te-rich glasses mostly read high. It followed the changes among bulk Ge–Ga–Se glasses, but among like tellurides it did worse than assuming none. Other temperatures are unchecked, and many such glasses soften or crystallise below 600 K.", "cautions": ["Some of these results are doubtful; see the notes after them."], "at_300_k_w_per_m_k": 0.175, "along_x_y_and_z_at_300_k_w_per_m_k": [0.17, 0.178, 0.177], "by_temperature_w_per_m_k": {"100 K": 0.16, "150 K": 0.168, "200 K": 0.172, "250 K": 0.174, "300 K": 0.175, "400 K": 0.176, "500 K": 0.176, "600 K": 0.177}, "notes_on_the_results": {"cautions": ["In this cell, some interpolated modes away from Γ are imaginary, and are left out."]}}, "notes_on_the_results": {"remarks": ["1 of the 6 melts showed Bragg peaks at first, and ended amorphous only when cooled again, faster."]}, "run_times": ["r²SCAN+rVV10 relaxation, perturbation theory and Allen–Feldman sums in our DFT code (100 atoms): 790 s on 16 vCPUs (AMD EPYC)."]}